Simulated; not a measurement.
{"formula": "Sr2YWO6", "space_group": "P2_1/c", "property": "magnetic ordering temperature, exchange couplings and magnons", "method": {"name": "r²SCAN+U (U = 3 eV on W) fit to collinear orders' energies, with a classical Monte Carlo", "program": "The DFT code and UppASD 6.0.2", "known_error": "On oxides and fluorides with a U it was mostly too low, and came within a quarter of the measured ordering temperature for 7 of 9 in our first test but only 1 of 11 in a second, where it gave 0.1 to 2 times the measured one, and it was far too high for a ferromagnetic iodide."}, "notes": ["These values belong to the calculated collinear order, which may well not be the real one, and another order would have others.", "The couplings are from the energies of collinear orders, with the relaxed crystal held. 17 runs were made, in cells of up to 40 atoms. The k-meshes have 16 to 36 points.", "The Curie–Weiss temperature is much rougher than an ordering temperature, and can have the wrong sign where couplings compete.", "A coupling's neighbours are the number of such pairs that an atom of its first site has, on average.", "With the same couplings, quantum spins S would have mean-field and Curie–Weiss temperatures (S + 1)/S times as large as these classical ones.", "With a U the couplings and magnons may still be too strong. Classical spins order too low, which can hide that in the temperature.", "The values leave out spin–orbit coupling.", "The remaining notes are on the crystal's structure and ground state.", "The gap in r²SCAN+U may be too narrow, but a U on Mo or W can also open a gap in a crystal that is really a metal.", "The magnetic orders were compared without spin–orbit coupling, which is strong on W, and can change which is lowest.", "r²SCAN+U can choose the wrong magnetic order, or give one to a crystal that really has none.", "A U can give moments to a compound with one d electron that really has none, as it does the metal SrVO₃, and VO₂, whose ions really pair."], "caution": "Some of these results are doubtful; see the notes after them.", "values": {"curie_temperature_K": 6.3, "mean_field_temperature_K": 13, "curie_weiss_temperature_K": 13, "model_keeps_the_order": true, "magnon_bandwidth_meV": 22, "mean_spins_with_what_they_induce_μB": {"W": 1.0}, "chief_couplings": [{"pair": "W–W", "distance_Å": 5.81, "neighbours": 4, "J_meV": 0.76}, {"pair": "W–W", "distance_Å": 5.83, "neighbours": 2, "J_meV": 0.18}, {"pair": "W–W", "distance_Å": 5.85, "neighbours": 4, "J_meV": 0.63}, {"pair": "W–W", "distance_Å": 8.22, "neighbours": 2, "J_meV": -0.63}, {"pair": "W–W", "distance_Å": 8.28, "neighbours": 2, "J_meV": -0.58}]}, "structure": {"cell": {"a": 5.788, "b": 5.832, "c": 10.154, "beta": 125.39}, "sites": [["Sr", "4e", 0.2478, 0.0379, 0.7524], ["Y", "2a", 0, 0, 0], ["W", "2d", 0.5, 0, 0.5], ["O", "4e", 0.1936, 0.1873, 0.4655], ["O", "4e", 0.2648, 0.7191, 0.4584], ["O", "4e", 0.3389, 0.0188, 0.2639]], "relaxed_in": "r²SCAN+U (U = 3 eV on W)", "starting_structure": "a calculated one from the Alexandria database"}, "ground_state": {"method": "r²SCAN+U", "program": "dft", "energy_above_hull_meV_per_atom": 14, "magnetic_order": "ferromagnetic", "kind_of_order_is_decided_in_this_method": false}, "notes_on_the_results": {"notes": ["They are fitted to E = −Σ J e·e over pairs of unit vectors, so a positive J favours parallel spins. There are 6 couplings, out to 8.3 Å, which take in those of longer bonds. Of the couplings, 1 is too small to tell from none, and taken as none. The fit has no separate term for one bond within that reach, at 8.22 Å, so its coupling is either missing or taken in by others. The fit misses the energies by 0.16 meV per spin, where those energies span 5.7 meV per spin. So large a misfit could hide weak couplings that matter, so the results are rough.", "All of one atom's couplings add up to: W +3.49 meV.", "In the model this order is stable against every small turn, so no spiral, canting or other order lies lower.", "The order's stiffness depends on distant couplings, which stand in for all longer ones, so the Monte Carlo's figure is rough. Couplings that oppose this order cancel 41% of those that favour it. The Monte Carlo's figure is sensitive to errors in that share.", "The magnons are from linear spin-wave theory without anisotropy, and the stiffness D of ħω = Dq² is 8.2 meV Å², the geometric mean of three principal values that run from 1.8 to 18. That is an exchange stiffness A of 0.02 pJ/m. But the long waves depend too much on distant couplings for that to be given as a value.", "The remaining notes are on the crystal's structure and ground state.", "The lowest calculated mixture of competing phases rests on the fitted energy of W, with which that metal's compounds are usually off by 0.1 eV for each of its atoms, and seldom by over 0.3. Alloys and other metal-rich compounds of W are left out in r²SCAN+U, and one of them might lower the mixture.", "The magnetic order is undecided, since the lowest states are too close to rank with confidence.", "The gap depends on the order: in r²SCAN+U and on the same k-points, another state, with opposed spins and no net moment, has a gap that is 0.26 eV wider."]}, "run_times": {"this_property": ["r²SCAN+U single point, 16 runs (spin-polarised): from 12 s (20 atoms, 36 k-points) to 59 s (40 atoms, 16 k-points) on 16 vCPUs (Intel Xeon), summing to 7.9 min.", "r²SCAN+U single point (20 atoms, 36 k-points, spin-polarised): 32 s on 4 vCPUs (Intel Xeon).", "UppASD, classical Heisenberg Monte Carlo temperature scan with the model's ground state and spin waves (2 spins and 14 couplings per cell, supercells of some thousands of spins): 27 s on 16 vCPUs (AMD EPYC).", "Together these used 2.3 vCPU-hours."]}}